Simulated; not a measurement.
{"formula": "BaIr4As12", "space_group": "Im-3", "property": "relaxed structure and formation energy", "method": {"name": "r²SCAN", "program": "dft", "known_error": "On compounds other than oxides and halides in our tests, it missed measured formation enthalpies by 0.06 eV per atom and volumes by 1.6% on average. Its competing phases and elements may have used any of our builds. Put on one zero, their energies agreed within 0.13 meV per atom in nine of ten, but about one magnetic run in fifty ended in another state."}, "notes": ["A learned potential took the relaxation's first steps, and DFT finished it. No distortion of lower symmetry was looked for, except any that an order of spins or orbitals brings, so the crystal may be unstable against one.", "The values with spin–orbit coupling rest on a further run, with no atom moved. All the others leave it out.", "The hull is built from a list of measured and predicted phases of these elements, in the same method. Most of those were relaxed by a learned potential and then loosely by DFT, which in a few left the potential's cell as it was.", "In our tests the cohesive energies of 22 transition metals missed by 0.4 eV per atom on average, and a compound carries its elements' errors in proportion.", "The states at the Fermi level are averaged over about 0.1 eV.", "The formation energy is relative to bcc Ba, fcc Ir and black As (not its usual form).", "Our list of phases has no other structure of this formula, so none was compared."], "structure": {"cell": {"a": 8.644}, "sites": [["Ba", "2a", 0, 0, 0], ["Ir", "8c", 0.25, 0.25, 0.25], ["As", "24g", 0, 0.1488, 0.3517]], "relaxed_in": "r²SCAN", "before_relaxation": {"source": "a guess, made by putting other elements into another crystal's structure, and relaxing or resizing it with learned potentials", "space_group": "Im-3", "cell": {"a": 8.632}, "sites": [["Ba", "2a", 0, 0, 0], ["Ir", "8c", 0.25, 0.25, 0.25], ["As", "24g", 0, 0.1481, 0.351]]}}, "values": {"formation_energy_eV_per_atom": -0.536, "energy_above_hull_meV_per_atom": 71, "cohesive_energy_eV_per_atom": 4.36, "band_gap_eV": 0.0, "states_at_fermi_level_per_eV_per_atom": 0.55, "unenhanced_sommerfeld_coefficient_mJ_per_K2_per_mol_of_atoms": 1.3, "density_g_per_cm3": 9.28, "volume_Å3_per_atom": 19.0, "magnetic_order": "none", "formation_energy_with_spin_orbit_eV_per_atom": -0.53, "band_gap_with_spin_orbit_eV": 0.0, "states_at_fermi_level_with_spin_orbit_per_eV_per_atom": 0.51, "dimensions_of_bonding": 3, "is_polar": false, "nearest_neighbours_Å": {"Ir–As": 2.49, "Ba–As": 3.3}, "neighbours": {"Ba": "12 As at 3.30 Å [distorted BaAs₁₂ icosahedron]", "Ir": "6 As at 2.49 Å [IrAs₆ octahedron, angles 83 to 97°]", "As": "2 Ir at 2.49 Å, 2 As at 2.56 and 2.57 Å and 1 Ba at 3.30 Å"}, "shortest_distances_of_other_pairs_Å": {"Ba–Ir": 3.74}, "lowest_mixture_of_other_formulas": [{"formula": "IrAs3", "space_group": "Im-3", "share_of_atoms": 0.627, "formation_energy_eV_per_atom": -0.495, "structure_is_from": "the Materials Project"}, {"formula": "IrAs2", "space_group": "P2_1/c", "share_of_atoms": 0.235, "formation_energy_eV_per_atom": -0.555, "structure_is_from": "the Materials Project"}, {"formula": "Ba3As4", "space_group": "Fdd2", "share_of_atoms": 0.137, "formation_energy_eV_per_atom": -1.203, "structure_is_by_analogy": true}], "energy_above_that_mixture_meV_per_atom": 71}, "notes_on_the_results": {"notes": ["Through its 12 As, Ba shares faces with 8 Ir. Through its 6 As, Ir shares faces with 2 Ba, and corners with 6 Ir (Ir–As–Ir 120°).", "The relaxed crystal is itself among the listed phases, one built by analogy with a form of BaRh₄As₁₂.", "No lower state came from starting with parallel or opposed spins.", "Its Fermi level lies about 0.4 eV above a gap of about 0.3 eV, with 2 electrons between them for every 17 atoms."]}, "run_times": {"relaxation_and_ground_state": ["The learned potential PET-MAD, first guess at the structure, which DFT may not use (17 atoms): 15 s on 4 vCPUs (Intel Xeon).", "r²SCAN single point, 6 runs (17 atoms): from 10 s (108 k-points, light settings) to 29 s (5×5×5 k-mesh, spin-polarised, light settings) on 4 vCPUs (Intel Xeon), summing to 1.9 min.", "r²SCAN single point, 3 runs (spin-polarised, light settings): from 16 s to 26 s (both of those: 34 atoms, 54 k-points) on 16 vCPUs (Intel Xeon), summing to 63 s.", "r²SCAN relaxation (17 atoms, 5×5×5 k-mesh, 5 steps): 10 s on 16 vCPUs (Intel Xeon).", "r²SCAN single point with band energies (17 atoms, 6×6×6 k-mesh, bands at 59 k-points): 22 s on 16 vCPUs (Intel Xeon).", "r²SCAN single point with density of states (17 atoms, 4×4×4 k-mesh, 8×8×8 k-mesh for the density of states): 13 s on 16 vCPUs (Intel Xeon).", "r²SCAN+SOC single point with density of states (17 atoms, 4×4×4 k-mesh, 8×8×8 k-mesh for the density of states): 29 s on 16 vCPUs (Intel Xeon).", "Together these used 45 vCPU-minutes."]}}